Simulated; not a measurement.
{"formula": "GeNb2Te4", "space_group": "P2_1/c", "property": "point defect", "of": {"defect": "Sb on Te's site", "site": ["Te", "4e", 0.0564, 0.011, 0.3813]}, "method": {"name": "HSE06 supercell at one k-point, with the atoms held where r²SCAN+rVV10 left them after a search in PBEsol, and corrected for its size", "program": "VASP 6.6.1, with our DFT code for the band gap and the permittivities, our DFT code for the step to the valence-band top, and pydefect 0.10.1 for the correction", "known_error": "Only two deep acceptors' levels were checked, which were 0.06 and 0.13 eV deeper than measured; those tests had no host whose gap r²SCAN closes. Any check of this hybrid's levels against measurement, here or in the notes, used r²SCAN's step from the supercell's highest filled level to the valence-band top. None was repeated with the hybrid's own step, which is used here. That step is calculated in our DFT code, and is taken to be the same in VASP."}, "notes": ["Only the nearest neighbours are listed, so longer bonds may be left out.", "A shallow level's depth isn't the hybrid's own, since the model takes its mass and permittivity from the study in r²SCAN."], "caution": "Some of these results are doubtful; see the notes after them.", "structure": {"cell": {"a": 6.483, "b": 7.947, "c": 15.053, "beta": 107.4}, "sites": [["Ge", "4e", 0.25, 0.1253, 0.2495], ["Nb", "4e", 0.144, 0.715, 0.7499], ["Nb", "4e", 0.3558, 0.0344, 0.7503], ["Te", "4e", 0.0564, 0.011, 0.3813], ["Te", "4e", 0.1266, 0.5112, 0.3819], ["Te", "4e", 0.3733, 0.7387, 0.1185], ["Te", "4e", 0.4447, 0.241, 0.1182]], "relaxed_in": "r²SCAN+rVV10", "starting_structure": "a calculated one from the Materials Project"}, "values": {"host_band_gap_eV": 0.24, "stable_charges": [0, -1], "transition_levels": [{"charges": "0/-1", "above_valence_band_eV": 0.03, "below_conduction_band_eV": 0.21, "kind": "shallow acceptor"}]}, "ground_state": {"method": "r²SCAN+rVV10", "program": "our DFT code", "energy_above_hull_meV_per_atom": 0, "magnetic_order": "none"}, "notes_on_the_results": {"notes": ["Charges from +1 to −1 were calculated, in a supercell of 56 atoms whose images lie 10.3 Å apart. There, at one mean-value k-point, away from Γ, VASP relaxed ten defect structures with PBEsol, and then, with r²SCAN+rVV10, the best at each charge that the defect held. A relaxation stops, often at its first step in the second functional, once it is predicted to gain under 4 meV more in the first or 8 meV in the second, and that gain is counted. One that runs out of steps may have up to 50 meV left. The size correction (after Kumagai and Oba) uses a static permittivity of 10 to 24 by axis, from our DFT code's perturbation theory with r²SCAN. That functional gives this crystal a direct gap of only 0.33 eV, so the permittivity is a rough one, from a coarse k-mesh that avoids the points of high symmetry. Of three sites it is on the one that is lowest at a charge of −1, by 0.01 and 0.02 eV in PBEsol. Its other charges were started only there, and on another site its levels may differ. Of the four sites that Te has, only three were calculated.", "VASP then ran HSE06 on three of the defect's structures and on the perfect cell, with the atoms held. Those are the states that were stable in r²SCAN or might become so, and the hybrid hasn't tested any other charge. The valence-band top is the perfect cell's highest level, moved by HSE06's own step from its k-point to the true top, and the gap of 0.2 eV is HSE06's by our DFT code. Spin–orbit coupling is left out, and may narrow that gap by up to a few tenths of an eV. The step from the perfect cell's highest filled level to the valence-band top is 0.44 eV, by two HSE06 runs in our DFT code on r²SCAN+rVV10's structures: the perfect supercell at its one k-point, and the crystal's own cell on a k-mesh. Having only one k-point shifts that level, usually downwards through the exact exchange, and counting the step from it cancels that error.", "As the Fermi level rises through the gap, the defect's charge goes from 0 to −1. (0/−1) is shallow: no deeper state of its hole was found, and a hydrogen-like model with a calculated band mass of 0.56 free-electron masses binds it by roughly 0.026 eV. No positive state was found to be stable in the gap (though the crossing (+1/−1) lies only 0.23 eV inside the valence band).", "Counting from the valence-band top, the study from r²SCAN+rVV10's energies, in the same gap, has (0/−1) shallow, about 0.026 eV from the valence-band top by a hydrogen-like model.", "At a charge of −1, it has 1 Ge at 2.74 Å, 3 Nb at 2.87 to 3.03 Å and 1 Te at 3.26 Å, where Te had 1 Ge at 2.80 Å, 3 Nb at 2.83 to 2.97 Å and 1 Te at 3.32 Å.", "The remaining notes are on the crystal's structure and ground state.", "The ground state's band edges weren't searched for again with spin–orbit coupling, so its gap with that may be too wide.", "In r²SCAN+rVV10, a gap as narrow as this crystal's is often half the real one, or less."]}, "run_times": {"this_property": ["Our DFT code, r²SCAN single point, 2 runs (28 atoms): 11 s (18 k-points) and 24 s (60 k-points) on 16 vCPUs.", "Our DFT code, r²SCAN single point with band energies, 2 runs (28 atoms, 36 k-points): 84 s (bands at 14 k-points) and 2.0 min (bands at 92 k-points) on 4 vCPUs (Intel Xeon).", "Our DFT code, HSE06 single point with band energies, 2 runs (28 atoms, 16 k-points): 5.4 min (bands at 1 k-point) and 6.4 min (bands at 5 k-points) on 32 vCPUs (AMD EPYC).", "Our DFT code, HSE06 single point (28 atoms, 16 k-points): 6.3 min on 32 vCPUs (AMD EPYC).", "Our DFT code, r²SCAN single point with band energies (28 atoms, 30 k-points, bands at 4 k-points): 15 s on 16 vCPUs (AMD EPYC).", "Our DFT code, r²SCAN DFPT permittivity and Born charges with their ground state (28 atoms, 18 k-points): 22 min on 16 vCPUs (AMD EPYC).", "Our DFT code, r²SCAN DFPT Γ-point phonons with their ground state (28 atoms, 18 k-points): 3.6 h on 16 vCPUs (AMD EPYC).", "pydefect, finite-size charge corrections, 12 runs: 2 to 3 s each on 4 vCPUs (AMD EPYC), summing to 28 s.", "Our DFT code, HSE06 single point of the perfect supercell for the step to the valence-band top (56 atoms, 1 k-point): 13 s on 16 vCPUs (Intel Xeon).", "Our DFT code, HSE06 single point with band edges for the step to the valence-band top (28 atoms, 32 k-points): 32 s on 16 vCPUs (Intel Xeon).", "Its runs, timed or not, include those on the perfect crystal, and the semilocal search for the defect's structures."]}}